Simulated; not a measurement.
{"material": "amorphous TiO₂ on InAs", "family": "amorphous insulators on silicon, germanium and other cubic channels", "design": {"channel": "InAs", "host": "Ti", "guest": null, "share": 0.1, "nitrogen": 0}, "what": "one periodic stack of amorphous TiO₂ and InAs(001), with two interfaces", "formula": "In48Ti52As40O116", "method": "A stack is periodic, with two abrupt interfaces on InAs(001), and has no native oxide, interlayer, hydrogen or fixed charge. Both of the channel's faces end in In. The insulator has just enough extra anions to take the electrons of the faces' cut bonds. The insulator was melted and quenched between the faces by the learned potential PET-MAD, with every mass set to 25 u, under restraints that keep the channel whole, its back bonds free of anions, the anions apart and the film unpolarised. Then r²SCAN relaxed it for up to about eight steps at one k-point, with the channel's inner planes held, and lined up the two sides by the potentials at their atoms. The insulator's edges are medians over 6 cells of the glass alone, which PET-MAD quenched and r²SCAN relaxed. They are from PBE0 with 1/ε∞ of exact exchange, in one snapshot of PET-MAD's zero-point and 300 K vibrations. The channel's edges are HSE06's at r²SCAN's lattice, with the valence edge raised as spin–orbit coupling raises r²SCAN's. The code is our DFT code, but for the channel's lattice and spin–orbit shift and the glass's ε∞, which are VASP's.", "check_against_measurements": {"summary": "This method failed its check, against internal photoemission from one group on 12 channels and photoemission from seven groups on silicon. Between channels, a change in the insulator's conduction edge over the channel's valence edge was 0.68 eV off (root mean square), where 0.5 was allowed and predicting no change gives 0.70. A change of insulator was 0.69 eV off for electrons, against 0.64, and 0.87 for holes, against 0.92. Without silica, both were about twice as far off as predicting no change. Against internal photoemission, the conduction edges of insulators other than silica lay 0.5 eV too low on silicon, on average, and 0.5 eV too high on germanium. Barriers for holes were 0.7 eV too high on average, and Al₂O₃'s and HfO₂'s on silicon 0.9 to 2.3 eV too high. Nine of the alloy channels weren't compared, SiGe among them. The channel's gap, which the barrier for electrons subtracts, is unchecked, as are the density, the permittivity and the bonds.", "properties": {}}, "caveats": ["The potential feels no long-range field, and it sets where the ions near the interface end up, and so the interface's dipole. Melting eight pairs again in r²SCAN moved their mean barriers by up to 0.7 eV, and the standard errors leave that out.", "A stack has a gap if r²SCAN gives it over 0.3 eV at its one k-point. The others are averaged in, and the mean is unsound if they are the majority.", "By our own rule, a cell is partly crystallised if its cations' strongest Bragg peak is over half a perfect crystal's. Glassy ones have 0.15 to 0.4 of it, and some lie between.", "The hybrid's gaps of these glasses can miss those of real films by about 2 eV either way. Silica's is 9.9 eV against a measured 8.9 (Afanas'ev and Stesmans, 2000)."], "this_stack": {"electron_barrier_ev": 1.907, "hole_barrier_ev": 2.517, "r2scan_gap_at_one_k_point_ev": 1.078}, "mean_of_all_stacks": {"electron_barrier_ev": 1.914, "hole_barrier_ev": 2.511, "percent_with_a_gap": 100.0}, "partly_crystallised": false, "strongest_bragg_peak_of_the_cations": 0.152, "mean_atom_of_the_channel_faces": {"bonds_to_insulator_anions": 2.688, "bonds_to_insulator_cations": 0.375, "bonds_along_the_face": 0.0, "share_with_under_four_bonds": 0.0}, "largest_force_left_ev_angstrom": 1.482, "quench_ps": 14.1, "structure_from_learned_potential": {"lattice_angstrom": [[12.219, 0.0, 0.0], [0.0, 12.219, 0.0], [0.0, 0.0, 33.099]], "sites_fractional": [["In", 0.0288, 0.0199, 0.4481], ["In", 0.2485, 0.2577, 0.4735], ["In", 0.0428, 0.5147, 0.4615], ["In", 0.2345, 0.7587, 0.4779], ["In", 0.4659, 0.9709, 0.4451], ["In", 0.8165, 0.2944, 0.4687], ["In", 0.4983, 0.5109, 0.4532], ["In", 0.7531, 0.7316, 0.4581], ["As", 0.1362, 0.3701, 0.414], ["As", 0.3627, 0.1371, 0.4162], ["As", 0.1399, 0.8683, 0.4136], ["As", 0.372, 0.6484, 0.4151], ["As", 0.6409, 0.3725, 0.4224], ["As", 0.8768, 0.1398, 0.4138], ["As", 0.633, 0.8688, 0.4134], ["As", 0.8919, 0.6214, 0.4144], ["In", 0.0055, 0.2577, 0.3676], ["In", 0.2525, 0.0037, 0.3677], ["In", 0.0039, 0.7545, 0.3679], ["In", 0.2585, 0.507, 0.371], ["In", 0.5044, 0.2521, 0.3715], ["In", 0.7526, 0.0055, 0.3694], ["In", 0.5024, 0.7497, 0.3672], ["In", 0.7539, 0.5009, 0.3704], ["As", 0.125, 0.125, 0.323], ["As", 0.375, 0.375, 0.323], ["As", 0.125, 0.625, 0.323], ["As", 0.375, 0.875, 0.323], ["As", 0.625, 0.125, 0.323], ["As", 0.875, 0.375, 0.323], ["As", 0.625, 0.625, 0.323], ["As", 0.875, 0.875, 0.323], ["In", 0.0, 0.0, 0.2769], ["In", 0.25, 0.25, 0.2769], ["In", 0.0, 0.5, 0.2769], ["In", 0.25, 0.75, 0.2769], ["In", 0.5, 0.0, 0.2769], ["In", 0.75, 0.25, 0.2769], ["In", 0.5, 0.5, 0.2769], ["In", 0.75, 0.75, 0.2769], ["As", 0.125, 0.375, 0.2307], ["As", 0.375, 0.125, 0.2307], ["As", 0.125, 0.875, 0.2307], ["As", 0.375, 0.625, 0.2307], ["As", 0.625, 0.375, 0.2307], ["As", 0.875, 0.125, 0.2307], ["As", 0.625, 0.875, 0.2307], ["As", 0.875, 0.625, 0.2307], ["In", 0.0, 0.25, 0.1846], ["In", 0.25, 0.0, 0.1846], ["In", 0.0, 0.75, 0.1846], ["In", 0.25, 0.5, 0.1846], ["In", 0.5, 0.25, 0.1846], ["In", 0.75, 0.0, 0.1846], ["In", 0.5, 0.75, 0.1846], ["In", 0.75, 0.5, 0.1846], ["As", 0.125, 0.125, 0.1384], ["As", 0.375, 0.375, 0.1384], ["As", 0.125, 0.625, 0.1384], ["As", 0.375, 0.875, 0.1384], ["As", 0.625, 0.125, 0.1384], ["As", 0.875, 0.375, 0.1384], ["As", 0.625, 0.625, 0.1384], ["As", 0.875, 0.875, 0.1384], ["In", 0.9935, 0.0091, 0.0917], ["In", 0.2432, 0.2542, 0.0924], ["In", 0.0015, 0.5007, 0.0902], ["In", 0.255, 0.7456, 0.0919], ["In", 0.5029, 0.9959, 0.0931], ["In", 0.751, 0.2477, 0.0926], ["In", 0.4993, 0.5028, 0.0904], ["In", 0.7495, 0.7494, 0.0911], ["As", 0.1246, 0.376, 0.0424], ["As", 0.3694, 0.1192, 0.0508], ["As", 0.1346, 0.887, 0.0502], ["As", 0.3839, 0.6332, 0.0425], ["As", 0.624, 0.3668, 0.0443], ["As", 0.8574, 0.1187, 0.0444], ["As", 0.6237, 0.8738, 0.0449], ["As", 0.873, 0.6252, 0.0412], ["In", 0.9733, 0.2587, 0.0021], ["In", 0.2644, 0.9976, 0.9972], ["In", 0.9989, 0.775, 0.0061], ["In", 0.2856, 0.4778, 0.9987], ["In", 0.4995, 0.2278, 0.0033], ["In", 0.7455, 0.971, 0.989], ["In", 0.5184, 0.7571, 0.9872], ["In", 0.7502, 0.4849, 0.9969], ["Ti", 0.4334, 0.8934, 0.534], ["O", 0.128, 0.1756, 0.6695], ["Ti", 0.0802, 0.1704, 0.6137], ["O", 0.198, 0.2861, 0.888], ["Ti", 0.184, 0.6885, 0.8485], ["O", 0.6643, 0.7574, 0.7235], ["O", 0.0815, 0.8081, 0.5038], ["Ti", 0.9124, 0.5019, 0.5435], ["O", 0.3318, 0.3043, 0.8225], ["O", 0.1322, 0.9069, 0.7216], ["O", 0.8442, 0.7999, 0.5065], ["O", 0.8247, 0.2595, 0.8921], ["Ti", 0.2529, 0.1537, 0.7033], ["Ti", 0.5858, 0.9929, 0.8393], ["O", 0.5006, 0.0075, 0.5052], ["O", 0.1625, 0.3045, 0.7269], ["O", 0.1748, 0.3093, 0.6182], ["Ti", 0.1476, 0.3665, 0.5648], ["Ti", 0.637, 0.9762, 0.625], ["Ti", 0.5658, 0.6349, 0.5335], ["Ti", 0.9094, 0.7988, 0.7897], ["O", 0.2632, 0.7134, 0.8963], ["O", 0.9803, 0.447, 0.7444], ["Ti", 0.7999, 0.6201, 0.8486], ["Ti", 0.208, 0.2366, 0.8361], ["Ti", 0.8728, 0.3729, 0.6245], ["O", 0.4605, 0.6776, 0.684], ["O", 0.1686, 0.39, 0.5101], ["Ti", 0.4141, 0.3966, 0.8573], ["O", 0.9955, 0.061, 0.5811], ["O", 0.0172, 0.4342, 0.5739], ["Ti", 0.0711, 0.767, 0.7271], ["Ti", 0.1511, 0.8078, 0.9244], ["O", 0.7775, 0.7143, 0.6524], ["Ti", 0.4497, 0.0235, 0.7673], ["O", 0.5096, 0.7167, 0.9156], ["O", 0.6331, 0.5331, 0.6575], ["O", 0.2093, 0.4164, 0.9446], ["Ti", 0.5958, 0.3869, 0.6378], ["Ti", 0.1467, 0.4374, 0.8962], ["O", 0.5147, 0.3439, 0.594], ["Ti", 0.1036, 0.3945, 0.7658], ["O", 0.507, 0.438, 0.8162], ["O", 0.5549, 0.3032, 0.6789], ["O", 0.2031, 0.5876, 0.4806], ["O", 0.3591, 0.5841, 0.9545], ["O", 0.1081, 0.7939, 0.5855], ["O", 0.5089, 0.1182, 0.7309], ["O", 0.1502, 0.8412, 0.8551], ["O", 0.5078, 0.5096, 0.8944], ["Ti", 0.8282, 0.9402, 0.5304], ["O", 0.8766, 0.3725, 0.9702], ["Ti", 0.8, 0.1109, 0.8931], ["Ti", 0.1334, 0.3463, 0.6722], ["Ti", 0.6306, 0.8215, 0.8998], ["O", 0.3983, 0.5306, 0.7411], ["Ti", 0.2947, 0.4979, 0.5097], ["Ti", 0.2675, 0.897, 0.7438], ["O", 0.1825, 0.5195, 0.7672], ["O", 0.9217, 0.8659, 0.5708], ["Ti", 0.6275, 0.7932, 0.7814], ["O", 0.5346, 0.9646, 0.5765], ["O", 0.5457, 0.961, 0.8936], ["O", 0.312, 0.1256, 0.9456], ["Ti", 0.9847, 0.7525, 0.5357], ["O", 0.9459, 0.0062, 0.5053], ["O", 0.3991, 0.9102, 0.9676], ["Ti", 0.4513, 0.2331, 0.563], ["O", 0.3573, 0.2618, 0.5242], ["O", 0.1057, 0.144, 0.4836], ["O", 0.0068, 0.8357, 0.9124], ["Ti", 0.2512, 0.9563, 0.8445], ["O", 0.6146, 0.8412, 0.8391], ["O", 0.994, 0.391, 0.6688], ["O", 0.6514, 0.6133, 0.5779], ["Ti", 0.7046, 0.6314, 0.6998], ["O", 0.6109, 0.532, 0.7319], ["O", 0.5197, 0.773, 0.536], ["O", 0.9163, 0.9196, 0.9795], ["O", 0.8801, 0.6444, 0.5732], ["O", 0.5844, 0.1865, 0.5419], ["O", 0.9188, 0.9227, 0.816], ["O", 0.9361, 0.0294, 0.8924], ["O", 0.7193, 0.9966, 0.4996], ["Ti", 0.5819, 0.5392, 0.7884], ["Ti", 0.9476, 0.53, 0.6989], ["O", 0.0234, 0.1328, 0.9624], ["Ti", 0.4365, 0.0184, 0.9321], ["O", 0.3187, 0.9081, 0.7957], ["O", 0.5573, 0.8639, 0.6473], ["O", 0.6499, 0.8503, 0.9529], ["Ti", 0.6216, 0.573, 0.9221], ["O", 0.3099, 0.4944, 0.8738], ["Ti", 0.0042, 0.0004, 0.944], ["O", 0.7242, 0.4667, 0.9316], ["O", 0.1158, 0.2161, 0.5582], ["O", 0.0382, 0.6459, 0.6947], ["O", 0.7028, 0.6701, 0.8882], ["Ti", 0.3873, 0.6137, 0.9061], ["O", 0.9679, 0.8795, 0.6512], ["O", 0.3483, 0.4195, 0.4681], ["Ti", 0.62, 0.0453, 0.539], ["O", 0.2039, 0.4774, 0.6652], ["O", 0.9154, 0.8223, 0.7292], ["O", 0.572, 0.0947, 0.6445], ["O", 0.3748, 0.3316, 0.9801], ["O", 0.4194, 0.2919, 0.8985], ["O", 0.3139, 0.9146, 0.5673], ["O", 0.7119, 0.5467, 0.8119], ["O", 0.4075, 0.8953, 0.7209], ["Ti", 0.2892, 0.6152, 0.7626], ["O", 0.0106, 0.3971, 0.9057], ["O", 0.2879, 0.7156, 0.5396], ["O", 0.7555, 0.9459, 0.6616], ["O", 0.3719, 0.1285, 0.591], ["O", 0.3292, 0.8569, 0.6375], ["Ti", 0.4385, 0.822, 0.6731], ["O", 0.3637, 0.8709, 0.4826], ["O", 0.2983, 0.6494, 0.6183], ["O", 0.4684, 0.0743, 0.8174], ["O", 0.3499, 0.255, 0.6936], ["O", 0.4303, 0.4689, 0.6508], ["O", 0.2909, 0.0611, 0.7455], ["O", 0.1116, 0.572, 0.8662], ["Ti", 0.4822, 0.1715, 0.682], ["Ti", 0.0052, 0.1389, 0.5283], ["Ti", 0.9115, 0.8742, 0.8708], ["O", 0.9977, 0.6088, 0.5146], ["O", 0.8922, 0.4372, 0.4927], ["O", 0.7775, 0.8748, 0.8889], ["O", 0.27, 0.4646, 0.5711], ["Ti", 0.3018, 0.5073, 0.6257], ["Ti", 0.31, 0.2729, 0.9338], ["O", 0.8914, 0.2215, 0.5184], ["O", 0.053, 0.737, 0.7793], ["O", 0.1623, 0.0173, 0.6167], ["O", 0.5253, 0.1093, 0.9593], ["Ti", 0.8419, 0.8398, 0.6774], ["O", 0.6153, 0.6087, 0.9755], ["O", 0.2959, 0.6654, 0.8139], ["O", 0.7579, 0.0807, 0.9416], ["O", 0.4482, 0.548, 0.5181], ["O", 0.193, 0.0883, 0.8322], ["O", 0.7025, 0.0766, 0.851], ["Ti", 0.8613, 0.3907, 0.9128], ["O", 0.2403, 0.7373, 0.734], ["O", 0.7364, 0.9954, 0.5759], ["O", 0.1534, 0.9475, 0.9485], ["O", 0.8047, 0.4534, 0.5791], ["O", 0.9529, 0.2427, 0.617], ["O", 0.7393, 0.3287, 0.6365], ["O", 0.5762, 0.9397, 0.7765], ["O", 0.3463, 0.0685, 0.6676], ["O", 0.767, 0.751, 0.7925], ["O", 0.6427, 0.6242, 0.4864], ["Ti", 0.0298, 0.9195, 0.6044], ["Ti", 0.3107, 0.0118, 0.6164], ["Ti", 0.4848, 0.5392, 0.6964], ["O", 0.9149, 0.7284, 0.844], ["O", 0.0991, 0.3149, 0.812], ["Ti", 0.7771, 0.6032, 0.6088], ["O", 0.1211, 0.722, 0.9645], ["O", 0.86, 0.5183, 0.6483], ["O", 0.3343, 0.9734, 0.8862], ["Ti", 0.2583, 0.7704, 0.5869], ["O", 0.8557, 0.5079, 0.8726], ["O", 0.5329, 0.6816, 0.7891], ["O", 0.8294, 0.5943, 0.723]]}, "structure_after_r2scan": {"lattice_angstrom": [[12.219, 0.0, 0.0], [0.0, 12.219, 0.0], [0.0, 0.0, 33.099]], "sites_fractional": [["In", 0.0142, 0.0023, 0.4519], ["In", 0.2221, 0.2466, 0.4645], ["In", 0.0558, 0.4907, 0.4696], ["In", 0.2195, 0.7305, 0.4812], ["In", 0.4641, 0.9658, 0.4498], ["In", 0.8054, 0.2637, 0.476], ["In", 0.4936, 0.4974, 0.4514], ["In", 0.7431, 0.7191, 0.4549], ["As", 0.1213, 0.3677, 0.4108], ["As", 0.3604, 0.1275, 0.4179], ["As", 0.1304, 0.8547, 0.4174], ["As", 0.3648, 0.6376, 0.4166], ["As", 0.6399, 0.3602, 0.4238], ["As", 0.8679, 0.1262, 0.4169], ["As", 0.624, 0.8634, 0.4145], ["As", 0.8926, 0.6059, 0.4181], ["In", 0.9914, 0.2447, 0.3677], ["In", 0.2438, 0.9933, 0.3699], ["In", 0.9941, 0.7442, 0.3697], ["In", 0.2547, 0.5032, 0.3699], ["In", 0.5024, 0.2503, 0.3725], ["In", 0.7448, 0.9971, 0.3692], ["In", 0.4941, 0.7429, 0.3677], ["In", 0.7513, 0.4957, 0.3721], ["As", 0.125, 0.125, 0.323], ["As", 0.375, 0.375, 0.323], ["As", 0.125, 0.625, 0.323], ["As", 0.375, 0.875, 0.323], ["As", 0.625, 0.125, 0.323], ["As", 0.875, 0.375, 0.323], ["As", 0.625, 0.625, 0.323], ["As", 0.875, 0.875, 0.323], ["In", 0.0, 0.0, 0.2769], ["In", 0.25, 0.25, 0.2769], ["In", 0.0, 0.5, 0.2769], ["In", 0.25, 0.75, 0.2769], ["In", 0.5, 0.0, 0.2769], ["In", 0.75, 0.25, 0.2769], ["In", 0.5, 0.5, 0.2769], ["In", 0.75, 0.75, 0.2769], ["As", 0.125, 0.375, 0.2307], ["As", 0.375, 0.125, 0.2307], ["As", 0.125, 0.875, 0.2307], ["As", 0.375, 0.625, 0.2307], ["As", 0.625, 0.375, 0.2307], ["As", 0.875, 0.125, 0.2307], ["As", 0.625, 0.875, 0.2307], ["As", 0.875, 0.625, 0.2307], ["In", 0.0, 0.25, 0.1846], ["In", 0.25, 0.0, 0.1846], ["In", 0.0, 0.75, 0.1846], ["In", 0.25, 0.5, 0.1846], ["In", 0.5, 0.25, 0.1846], ["In", 0.75, 0.0, 0.1846], ["In", 0.5, 0.75, 0.1846], ["In", 0.75, 0.5, 0.1846], ["As", 0.125, 0.125, 0.1384], ["As", 0.375, 0.375, 0.1384], ["As", 0.125, 0.625, 0.1384], ["As", 0.375, 0.875, 0.1384], ["As", 0.625, 0.125, 0.1384], ["As", 0.875, 0.375, 0.1384], ["As", 0.625, 0.625, 0.1384], ["As", 0.875, 0.875, 0.1384], ["In", 0.9913, 0.0106, 0.0912], ["In", 0.2416, 0.256, 0.0915], ["In", 0.9993, 0.5014, 0.0896], ["In", 0.2525, 0.7484, 0.091], ["In", 0.5002, 0.9988, 0.0929], ["In", 0.7475, 0.2505, 0.0919], ["In", 0.4952, 0.5054, 0.0895], ["In", 0.7487, 0.7499, 0.0909], ["As", 0.1186, 0.3749, 0.0408], ["As", 0.3631, 0.1163, 0.05], ["As", 0.1305, 0.888, 0.0491], ["As", 0.3755, 0.6314, 0.0405], ["As", 0.6149, 0.3653, 0.0436], ["As", 0.8489, 0.1152, 0.0446], ["As", 0.6164, 0.8698, 0.0455], ["As", 0.8673, 0.6231, 0.0404], ["In", 0.9648, 0.2553, 0.0024], ["In", 0.2558, 0.998, 0.9948], ["In", 0.9954, 0.7711, 0.0061], ["In", 0.2715, 0.4784, 0.9951], ["In", 0.488, 0.2273, 0.0014], ["In", 0.7372, 0.9631, 0.9893], ["In", 0.508, 0.7542, 0.9871], ["In", 0.7395, 0.4846, 0.9966], ["Ti", 0.4043, 0.8529, 0.5293], ["O", 0.1271, 0.1687, 0.6784], ["Ti", 0.0953, 0.1548, 0.6204], ["O", 0.1889, 0.272, 0.8882], ["Ti", 0.1639, 0.6885, 0.8418], ["O", 0.6894, 0.7723, 0.7221], ["O", 0.0692, 0.7727, 0.5109], ["Ti", 0.8932, 0.4725, 0.5478], ["O", 0.3259, 0.2949, 0.8233], ["O", 0.1348, 0.8964, 0.7213], ["O", 0.8278, 0.7847, 0.5062], ["O", 0.8167, 0.2521, 0.894], ["Ti", 0.2689, 0.1078, 0.6875], ["Ti", 0.5785, 0.9875, 0.8367], ["O", 0.4846, 0.9823, 0.5128], ["O", 0.1467, 0.3156, 0.7376], ["O", 0.1728, 0.297, 0.6226], ["Ti", 0.1416, 0.3481, 0.5684], ["Ti", 0.6486, 0.998, 0.6315], ["Ti", 0.5638, 0.6271, 0.5332], ["Ti", 0.91, 0.7897, 0.794], ["O", 0.2467, 0.7077, 0.8928], ["O", 0.9606, 0.4523, 0.7507], ["Ti", 0.7887, 0.6145, 0.8484], ["Ti", 0.1976, 0.2352, 0.835], ["Ti", 0.8967, 0.3581, 0.6308], ["O", 0.5123, 0.6665, 0.6823], ["O", 0.1657, 0.3577, 0.5121], ["Ti", 0.405, 0.3958, 0.8562], ["O", 0.0149, 0.0343, 0.5902], ["O", 0.0033, 0.4049, 0.5777], ["Ti", 0.0654, 0.7629, 0.7298], ["Ti", 0.1387, 0.7967, 0.9236], ["O", 0.7632, 0.7072, 0.6517], ["Ti", 0.4643, 0.0199, 0.7593], ["O", 0.4971, 0.7133, 0.9133], ["O", 0.656, 0.5165, 0.6531], ["O", 0.1984, 0.4124, 0.9399], ["Ti", 0.641, 0.3694, 0.6413], ["Ti", 0.1338, 0.4261, 0.8905], ["O", 0.5623, 0.3379, 0.5962], ["Ti", 0.0849, 0.4064, 0.7729], ["O", 0.4807, 0.4517, 0.8114], ["O", 0.5413, 0.3386, 0.682], ["O", 0.2073, 0.5621, 0.4911], ["O", 0.3464, 0.5829, 0.9512], ["O", 0.1259, 0.8155, 0.5986], ["O", 0.5211, 0.1363, 0.7327], ["O", 0.1299, 0.8418, 0.8584], ["O", 0.4958, 0.5062, 0.892], ["Ti", 0.8156, 0.925, 0.5338], ["O", 0.8666, 0.3704, 0.9708], ["Ti", 0.7904, 0.1041, 0.8938], ["Ti", 0.1412, 0.331, 0.682], ["Ti", 0.6164, 0.8169, 0.8996], ["O", 0.3923, 0.528, 0.7324], ["Ti", 0.3114, 0.4558, 0.5129], ["Ti", 0.2699, 0.8829, 0.7444], ["O", 0.1731, 0.5252, 0.769], ["O", 0.9101, 0.8333, 0.5733], ["Ti", 0.6334, 0.7932, 0.7812], ["O", 0.5293, 0.9945, 0.5927], ["O", 0.5332, 0.9535, 0.8911], ["O", 0.3009, 0.1237, 0.9462], ["Ti", 0.9513, 0.7207, 0.5328], ["O", 0.94, 0.9849, 0.512], ["O", 0.3914, 0.9108, 0.9659], ["Ti", 0.4774, 0.2517, 0.5645], ["O", 0.3807, 0.3218, 0.5356], ["O", 0.0992, 0.1237, 0.4869], ["O", 0.9902, 0.823, 0.9169], ["Ti", 0.2279, 0.9567, 0.8446], ["O", 0.6072, 0.8363, 0.8368], ["O", 0.0011, 0.3807, 0.6762], ["O", 0.6494, 0.6002, 0.5764], ["Ti", 0.6898, 0.635, 0.6986], ["O", 0.6104, 0.5204, 0.7295], ["O", 0.5267, 0.7695, 0.538], ["O", 0.9087, 0.9168, 0.9819], ["O", 0.8694, 0.6198, 0.5732], ["O", 0.5875, 0.1743, 0.5365], ["O", 0.9107, 0.9147, 0.8191], ["O", 0.9251, 0.0212, 0.8948], ["O", 0.7066, 0.9795, 0.504], ["Ti", 0.5762, 0.5364, 0.7849], ["Ti", 0.943, 0.5248, 0.7011], ["O", 0.0183, 0.1262, 0.9645], ["Ti", 0.4255, 0.0175, 0.9297], ["O", 0.2857, 0.8937, 0.7975], ["O", 0.5754, 0.8877, 0.6589], ["O", 0.6372, 0.8442, 0.9526], ["Ti", 0.6088, 0.5675, 0.9208], ["O", 0.2983, 0.4871, 0.8719], ["Ti", 0.9968, 0.9945, 0.9458], ["O", 0.7114, 0.4613, 0.9321], ["O", 0.1208, 0.1946, 0.5634], ["O", 0.0384, 0.6371, 0.7008], ["O", 0.6916, 0.6647, 0.888], ["Ti", 0.3721, 0.6129, 0.9026], ["O", 0.9592, 0.8441, 0.6585], ["O", 0.3456, 0.3956, 0.4651], ["Ti", 0.6038, 0.0304, 0.5432], ["O", 0.21, 0.4618, 0.6725], ["O", 0.9163, 0.8136, 0.7354], ["O", 0.6063, 0.1313, 0.6512], ["O", 0.3614, 0.3309, 0.9798], ["O", 0.4116, 0.2922, 0.8987], ["O", 0.3238, 0.9246, 0.5696], ["O", 0.6984, 0.5359, 0.8129], ["O", 0.4224, 0.872, 0.7269], ["Ti", 0.2892, 0.6072, 0.7626], ["O", 0.9995, 0.3951, 0.9056], ["O", 0.3022, 0.7355, 0.5449], ["O", 0.7716, 0.9512, 0.6653], ["O", 0.3867, 0.159, 0.5926], ["O", 0.3617, 0.8443, 0.6388], ["Ti", 0.4649, 0.8121, 0.6769], ["O", 0.3507, 0.85, 0.4779], ["O", 0.2662, 0.651, 0.6243], ["O", 0.4581, 0.0565, 0.8115], ["O", 0.3379, 0.2349, 0.6901], ["O", 0.4202, 0.4885, 0.6425], ["O", 0.3059, 0.0399, 0.7367], ["O", 0.1037, 0.5682, 0.8612], ["Ti", 0.4922, 0.1877, 0.6835], ["Ti", 0.0109, 0.1163, 0.5339], ["Ti", 0.9016, 0.8658, 0.8742], ["O", 0.9831, 0.5747, 0.5172], ["O", 0.868, 0.4086, 0.4992], ["O", 0.7658, 0.8677, 0.8901], ["O", 0.2466, 0.4602, 0.5746], ["Ti", 0.2811, 0.5071, 0.6276], ["Ti", 0.3, 0.2711, 0.9326], ["O", 0.8968, 0.1975, 0.5255], ["O", 0.0591, 0.7353, 0.7852], ["O", 0.2142, 0.0387, 0.6289], ["O", 0.5133, 0.1092, 0.9565], ["Ti", 0.8244, 0.8288, 0.6838], ["O", 0.6029, 0.606, 0.9742], ["O", 0.2907, 0.6616, 0.8139], ["O", 0.7463, 0.0738, 0.9419], ["O", 0.444, 0.5392, 0.5177], ["O", 0.1717, 0.0883, 0.8294], ["O", 0.6924, 0.0716, 0.8513], ["Ti", 0.8505, 0.3855, 0.9137], ["O", 0.2407, 0.7266, 0.7347], ["O", 0.7312, 0.9853, 0.5797], ["O", 0.1439, 0.9382, 0.9477], ["O", 0.7924, 0.4288, 0.5884], ["O", 0.9622, 0.2232, 0.6237], ["O", 0.7727, 0.3097, 0.6541], ["O", 0.593, 0.9434, 0.7737], ["O", 0.4057, 0.0562, 0.6655], ["O", 0.7657, 0.736, 0.7954], ["O", 0.6351, 0.6142, 0.4855], ["Ti", 0.0046, 0.8912, 0.6091], ["Ti", 0.3618, 0.0232, 0.611], ["Ti", 0.4862, 0.5145, 0.6915], ["O", 0.9097, 0.7195, 0.8476], ["O", 0.0934, 0.3404, 0.8233], ["Ti", 0.768, 0.5854, 0.6121], ["O", 0.1177, 0.7127, 0.9656], ["O", 0.8817, 0.5155, 0.6475], ["O", 0.3199, 0.9794, 0.8837], ["Ti", 0.2681, 0.7804, 0.5967], ["O", 0.8419, 0.5025, 0.8731], ["O", 0.5358, 0.6828, 0.7822], ["O", 0.8169, 0.5913, 0.7191]]}, "definitions": "The barrier for holes is the channel's valence edge less the insulator's, and that for electrons is the insulator's conduction edge less the channel's. By our own rule, the glass's valence edge passes over one filled level for every 20 anions, which in oxides usually puts it 0.2 to 0.7 eV under the highest, and with nitrogen can put it further. Its conduction edge passes over up to as many empty levels that are spread over fewer than ten atoms.", "run_times": ["r²SCAN and HSE06 on the channel's crystal in our DFT code (8 atoms): 52 s on 16 vCPUs (AMD EPYC).", "melt, quench and vibrations of the glass with PET-MAD, 6 runs (105 atoms): 1,273 to 3,228 s each on 4 vCPUs (AMD EPYC, Intel Xeon).", "r²SCAN relaxation of the glass in our DFT code, 6 runs (105 atoms): 143 to 1,404 s each on 16 vCPUs (AMD EPYC, Intel Xeon).", "levels of the glass in our DFT code, once with HSE06 and twice with dielectric-dependent PBE0, 6 runs (105 atoms): 282 to 732 s each on 16 vCPUs (AMD EPYC).", "melt and quench of the insulator on the channel with PET-MAD, 10 runs (256 atoms): 581 to 4,197 s each on 16 vCPUs (AMD EPYC, Intel Xeon).", "r²SCAN relaxation of the stack in our DFT code, 10 runs (256 atoms): 304 to 1,620 s each on 16 vCPUs (AMD EPYC, Intel Xeon)."]}